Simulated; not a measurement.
{"formula": "Ba2BiIrO6", "space_group": "P-1", "property": "band gap and magnetic moments under pressure", "method": {"name": "r²SCAN, from cells of slightly less and more volume with the shape and atoms relaxed, at 0 K", "program": "dft", "known_error": "In our tests of r²SCAN on nine mostly stiff crystals without moments, the gap's dE/d ln V was on average 1.0 eV from the measured one and its dE/dP 7 meV per GPa, though a soft crystal's error per GPa can be many times that, and those tests say nothing of a magnet's slopes."}, "notes": ["The remaining notes are on the crystal's structure and ground state.", "The crystal's structure is within 0.1 Å of space group R-3.", "The ground state's two gaps alone don't show whether spin–orbit coupling has inverted the bands.", "The magnetic orders were compared without spin–orbit coupling, which is strong on Ir, and can change which is lowest.", "r²SCAN can choose the wrong magnetic order, or give one to a crystal that really has none."], "caution": "Some of these results are doubtful; see the notes after them.", "values": {"gap_slope_with_pressure_meV_per_GPa": 1.0, "gap_slope_with_log_volume_eV": -0.14, "least_direct_gap_slope_with_log_volume_eV": 0.11, "log_moment_slope_with_log_volume": 0.28, "hydrostatic_bulk_modulus_GPa": 137}, "structure": {"cell": {"a": 5.953, "b": 5.959, "c": 5.962, "alpha": 60.95, "beta": 60.95, "gamma": 60.96}, "sites": [["Ba", "2i", 0.2514, 0.2514, 0.2515], ["Bi", "1a", 0, 0, 0], ["Ir", "1h", 0.5, 0.5, 0.5], ["O", "2i", 0.2287, 0.3105, 0.7301], ["O", "2i", 0.265, 0.7761, 0.687], ["O", "2i", 0.3132, 0.7272, 0.2241]], "relaxed_in": "r²SCAN", "starting_structure": "a calculated one from the Materials Project"}, "ground_state": {"method": "r²SCAN", "program": "dft", "energy_above_hull_meV_per_atom": 20, "band_gap_eV": 0.12, "band_gap_with_spin_orbit_eV": 0.13, "magnetic_order": "antiferromagnetic"}, "notes_on_the_results": {"notes": ["With 1% less and more volume (steps of 0.01 in ln V), and the shape and atoms relaxed, in the same magnetic order, the pressure changes by +1.40 and −1.34 GPa, which is a bulk modulus of 137 GPa. Each 1% of volume changes a by 0.37%, b by 0.38% and c by 0.38%, and the angles too.", "The r²SCAN gap changes by +2 meV when squeezed and by −1 meV when stretched, so dE/d ln V is −0.14 eV and dE/dP is 1.0 meV per GPa.", "The least direct gap changes by −1 meV when squeezed and by +2 meV when stretched, so its dE/d ln V is 0.11 eV and its dE/dP is −0.8 meV per GPa.", "The integral of the spin density's size, which is 0.20 μB per atom, changes by −0.28% when squeezed and by +0.28% when stretched, so d ln m/d ln V is 0.28.", "A slope of under 1 eV in the volume is within the method's error, so even its sign is unsure.", "Spin–orbit coupling may invert the bands, and these values, which leave it out, could then be far off.", "The remaining notes are on the crystal's structure and ground state.", "Without a U, the gap in r²SCAN of a compound with moments on an open d shell can be several times too narrow."]}, "run_times": {"this_property": ["r²SCAN relaxation in a fixed cell, 11 runs (20 atoms, 126 k-points, spin-polarised): from 32 s (1 step) to 2.1 min (6 steps) on 16 vCPUs (AMD EPYC), summing to 13 min.", "r²SCAN single point with band energies, 3 runs (20 atoms, 126 k-points, bands at 262 k-points, spin-polarised): 39 to 63 s each on 16 vCPUs (AMD EPYC), summing to 2.6 min.", "Together these used 4.3 vCPU-hours."]}}